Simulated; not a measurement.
{"series": "Ions by the loss of Cl from TaHₙCl2, in the gas", "what_changes": "the number of H ligands, n", "about": "These values are gathered from the members' own records, and the series may have further members that aren't given here. A pair of members is compared in the methods that have both. The methods disagree on it if two put it in opposite orders, each by more than any stated margin, and it's otherwise too close to tell if one is within that margin. Signs are counted likewise. A percentage is null where the mean size is within the margin. Agreement between methods doesn't show that they're right.", "quantities": [{"quantity": "the threshold at 0 K of dissociative attachment, with the electron on what is lost, in eV", "methods_and_checks": ["A threshold is the least energy that an electron has to bring for the parts at rest, with no barrier or resonance calculated, and a negative one means that the step gives out energy. Single points in PySCF, in a triple-zeta basis with diffuse functions (quadruple zeta for CCSD(T)), on ωB97X-D3(BJ) structures, with a shared spin–orbit shift and, unless the value is vertical, zero-point energy. A member may never have been made. Each ion has the lowest form that any start reached. Other isomers weren't searched for, and may lie lower. Thresholds of attachment aren't checked against measurements."], "members": [{"member": "e⁻ + TaCl2 → TaCl + Cl⁻", "note": "The methods disagree on the spin of TaCl2: the doublet is lower in ωB97M-V, by up to 0.03 eV. The relaxed TaCl2 is taken as the quartet in every method. The methods disagree on the spin of TaCl: the quintet is lower in PBE0-D3(BJ) and r²SCAN-D4, by up to 0.22 eV. The relaxed TaCl is taken as the triplet in every method. Its own record has more doubts.", "ωB97M-V": 1.33, "PBE0-D3(BJ)": 1.76, "r²SCAN-D4": 1.88, "B2GP-PLYP-D3(BJ)": 1.64, "CCSD(T)": 1.48}, {"member": "e⁻ + TaHCl2 → TaHCl + Cl⁻", "note": "The doublet of TaHCl lies too close to its quartet to be sure of its spin.", "ωB97M-V": 1.71, "PBE0-D3(BJ)": 1.72, "r²SCAN-D4": 1.76, "B2GP-PLYP-D3(BJ)": 1.82, "CCSD(T)": 1.75}, {"member": "e⁻ + TaH2Cl2 → TaH2Cl + Cl⁻", "ωB97M-V": 1.45, "PBE0-D3(BJ)": 1.47, "r²SCAN-D4": 1.51, "B2GP-PLYP-D3(BJ)": 1.58, "CCSD(T)": 1.49}], "agreement": {"margin": 0.05, "all methods": {"on_each_member's_sign": {"agree": 3, "disagree": 0}, "on_each_pair's_order": {"agree": 1, "disagree": 2}}, "PBE0-D3(BJ) against ωB97M-V": {"on_each_member's_sign": {"agree": 3, "disagree": 0}, "on_each_pair's_order": {"agree": 1, "disagree": 1, "too_close_to_tell": 1}, "mean_difference": 0.153, "mean_absolute_difference_as_percent_of_the_mean_size": 10.2, "mean_absolute_difference_in_changes_between_members_as_percent_of_their_mean_size": 110.5}, "r²SCAN-D4 against ωB97M-V": {"on_each_member's_sign": {"agree": 3, "disagree": 0}, "on_each_pair's_order": {"agree": 1, "disagree": 2}, "mean_difference": 0.22, "mean_absolute_difference_as_percent_of_the_mean_size": 14.7, "mean_absolute_difference_in_changes_between_members_as_percent_of_their_mean_size": 131.6}, "B2GP-PLYP-D3(BJ) against ωB97M-V": {"on_each_member's_sign": {"agree": 3, "disagree": 0}, "on_each_pair's_order": {"agree": 2, "disagree": 1}, "mean_difference": 0.183, "mean_absolute_difference_as_percent_of_the_mean_size": 12.2, "mean_absolute_difference_in_changes_between_members_as_percent_of_their_mean_size": 52.6}, "CCSD(T) against ωB97M-V": {"on_each_member's_sign": {"agree": 3, "disagree": 0}, "on_each_pair's_order": {"agree": 2, "disagree": 0, "too_close_to_tell": 1}, "mean_difference": 0.0767, "mean_absolute_difference_as_percent_of_the_mean_size": 5.1, "mean_absolute_difference_in_changes_between_members_as_percent_of_their_mean_size": 28.9}}}, {"quantity": "the threshold at 0 K of dissociative ionisation, in eV", "methods_and_checks": ["A threshold is the least energy that an electron has to bring for the parts at rest, with no barrier or resonance calculated, and a negative one means that the step gives out energy. Single points in PySCF, in a triple-zeta basis with diffuse functions (quadruple zeta for CCSD(T)), on ωB97X-D3(BJ) structures, with a shared spin–orbit shift and, unless the value is vertical, zero-point energy. A member may never have been made. Each ion has the lowest form that any start reached. Other isomers weren't searched for, and may lie lower. The check that follows covers only the members that are marked as within it. On 16 measured thresholds of dissociative ionisation (of halomethanes, three hydrides and three carbonyls), ωB97M-V is off by a mean of 0.25 eV (2.1%), which passes the limit of 3% that was set beforehand, as do its trends."], "members": [{"member": "e⁻ + TaCl2 → TaCl⁺ + Cl + 2 e⁻", "note": "The methods disagree on the spin of TaCl2: the doublet is lower in ωB97M-V, by up to 0.03 eV. The relaxed TaCl2 is taken as the quartet in every method.", "ωB97M-V": 12.53, "PBE0-D3(BJ)": 12.54, "r²SCAN-D4": 12.61, "B2GP-PLYP-D3(BJ)": 12.57, "CCSD(T)": 12.56}, {"member": "e⁻ + TaHCl2 → TaHCl⁺ + Cl + 2 e⁻", "ωB97M-V": 12.74, "PBE0-D3(BJ)": 12.72, "r²SCAN-D4": 12.79, "B2GP-PLYP-D3(BJ)": 12.73, "CCSD(T)": 12.75}, {"member": "e⁻ + TaH2Cl2 → TaH2Cl⁺ + Cl + 2 e⁻", "ωB97M-V": 12.79, "PBE0-D3(BJ)": 12.75, "r²SCAN-D4": 12.82, "B2GP-PLYP-D3(BJ)": 12.78, "CCSD(T)": 12.78}], "agreement": {"margin": 0.05, "all methods": {"on_each_member's_sign": {"agree": 3, "disagree": 0}, "on_each_pair's_order": {"agree": 2, "disagree": 0, "too_close_to_tell": 1}}, "PBE0-D3(BJ) against ωB97M-V": {"on_each_member's_sign": {"agree": 3, "disagree": 0}, "on_each_pair's_order": {"agree": 2, "disagree": 0, "too_close_to_tell": 1}, "mean_difference": -0.0167, "mean_absolute_difference_as_percent_of_the_mean_size": 0.2, "mean_absolute_difference_in_changes_between_members_as_percent_of_their_mean_size": 19.2}, "r²SCAN-D4 against ωB97M-V": {"on_each_member's_sign": {"agree": 3, "disagree": 0}, "on_each_pair's_order": {"agree": 2, "disagree": 0, "too_close_to_tell": 1}, "mean_difference": 0.0533, "mean_absolute_difference_as_percent_of_the_mean_size": 0.4, "mean_absolute_difference_in_changes_between_members_as_percent_of_their_mean_size": 19.2}, "B2GP-PLYP-D3(BJ) against ωB97M-V": {"on_each_member's_sign": {"agree": 3, "disagree": 0}, "on_each_pair's_order": {"agree": 2, "disagree": 0, "too_close_to_tell": 1}, "mean_difference": 0.00667, "mean_absolute_difference_as_percent_of_the_mean_size": 0.2, "mean_absolute_difference_in_changes_between_members_as_percent_of_their_mean_size": 19.2}, "CCSD(T) against ωB97M-V": {"on_each_member's_sign": {"agree": 3, "disagree": 0}, "on_each_pair's_order": {"agree": 2, "disagree": 0, "too_close_to_tell": 1}, "mean_difference": 0.01, "mean_absolute_difference_as_percent_of_the_mean_size": 0.1, "mean_absolute_difference_in_changes_between_members_as_percent_of_their_mean_size": 15.4}}}, {"quantity": "the threshold at 0 K of dissociative attachment, with the electron on what remains, in eV", "methods_and_checks": ["A threshold is the least energy that an electron has to bring for the parts at rest, with no barrier or resonance calculated, and a negative one means that the step gives out energy. Single points in PySCF, in a triple-zeta basis with diffuse functions (quadruple zeta for CCSD(T)), on ωB97X-D3(BJ) structures, with a shared spin–orbit shift and, unless the value is vertical, zero-point energy. A member may never have been made. Each ion has the lowest form that any start reached. Other isomers weren't searched for, and may lie lower. Thresholds of attachment aren't checked against measurements."], "members": [{"member": "e⁻ + TaCl2 → TaCl⁻ + Cl", "note": "The methods disagree on the spin of TaCl2: the doublet is lower in ωB97M-V, by up to 0.03 eV. The relaxed TaCl2 is taken as the quartet in every method. The spin–orbit shift, which is only rough for a transition metal's ions, is 0.40 eV for this value.", "ωB97M-V": 3.79, "PBE0-D3(BJ)": 4.05, "r²SCAN-D4": 4.19, "B2GP-PLYP-D3(BJ)": 3.99, "CCSD(T)": 3.86}, {"member": "e⁻ + TaHCl2 → TaHCl⁻ + Cl", "note": "The methods disagree on the spin of TaHCl⁻: the quintet is lower in PBE0-D3(BJ) and r²SCAN-D4, by up to 0.13 eV. The relaxed TaHCl⁻ is taken as the triplet in every method.", "ωB97M-V": 3.82, "PBE0-D3(BJ)": 4.06, "r²SCAN-D4": 4.24, "B2GP-PLYP-D3(BJ)": 3.94, "CCSD(T)": 3.81}, {"member": "e⁻ + TaH2Cl2 → TaH2Cl⁻ + Cl", "note": "The doublet of TaH2Cl⁻ lies too close to its quartet to be sure of its spin.", "ωB97M-V": 4.0, "PBE0-D3(BJ)": 3.89, "r²SCAN-D4": 3.99, "B2GP-PLYP-D3(BJ)": 4.13, "CCSD(T)": 3.97}], "agreement": {"margin": 0.05, "all methods": {"on_each_member's_sign": {"agree": 3, "disagree": 0}, "on_each_pair's_order": {"agree": 0, "disagree": 2, "too_close_to_tell": 1}}, "PBE0-D3(BJ) against ωB97M-V": {"on_each_member's_sign": {"agree": 3, "disagree": 0}, "on_each_pair's_order": {"agree": 0, "disagree": 2, "too_close_to_tell": 1}, "mean_difference": 0.13, "mean_absolute_difference_as_percent_of_the_mean_size": 5.3, "mean_absolute_difference_in_changes_between_members_as_percent_of_their_mean_size": 176.2}, "r²SCAN-D4 against ωB97M-V": {"on_each_member's_sign": {"agree": 3, "disagree": 0}, "on_each_pair's_order": {"agree": 0, "disagree": 2, "too_close_to_tell": 1}, "mean_difference": 0.27, "mean_absolute_difference_as_percent_of_the_mean_size": 7.1, "mean_absolute_difference_in_changes_between_members_as_percent_of_their_mean_size": 204.8}, "B2GP-PLYP-D3(BJ) against ωB97M-V": {"on_each_member's_sign": {"agree": 3, "disagree": 0}, "on_each_pair's_order": {"agree": 2, "disagree": 0, "too_close_to_tell": 1}, "mean_difference": 0.15, "mean_absolute_difference_as_percent_of_the_mean_size": 3.9, "mean_absolute_difference_in_changes_between_members_as_percent_of_their_mean_size": 38.1}, "CCSD(T) against ωB97M-V": {"on_each_member's_sign": {"agree": 3, "disagree": 0}, "on_each_pair's_order": {"agree": 2, "disagree": 0, "too_close_to_tell": 1}, "mean_difference": 0.01, "mean_absolute_difference_as_percent_of_the_mean_size": 0.9, "mean_absolute_difference_in_changes_between_members_as_percent_of_their_mean_size": 47.6}}}]}